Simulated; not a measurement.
{"formula": "TlCeAlS4", "space_group": "P2_1/m", "property": "electric field gradients and quadrupole couplings", "method": {"name": "r²SCAN+rVV10", "program": "dft", "known_error": "In our tests on 74 crystals, 83 quadrupole couplings of various elements lay typically 10% from the measured ones, and within 25% four times in five, though small ones can be far off."}, "notes": ["The gradients are for atoms at rest. Vzz is the tensor's principal value of largest size. A coupling is the size of eQVzz/h, for the isotope's tabulated quadrupole moment Q (Stone, IAEA, INDC(NDS)-0833, 2021). A site's number counts its element's sites in the structure's order.", "Spin–orbit coupling is left out, which can move the gradients at and beside Tl and Ce. In our tests it moved some heavy elements' by next to nothing, and Bi's in Bi₂Se₃ by over half.", "We haven't compared a gradient at Tl with measurement, so the known error doesn't cover it.", "The remaining notes are on the crystal's structure and ground state.", "r²SCAN leaves the 4f electron of trivalent Ce at the Fermi level, which can make an insulator a metal. A partly filled 4f shell has several states in r²SCAN, and a calculation can end in one that is up to 0.1 eV per atom above the lowest.", "Without spin–orbit coupling, a narrow gap in r²SCAN+rVV10 of a compound of Sb, Te, Hg or Tl can be too wide as well as too narrow."], "caution": "Some of these results are doubtful; see the notes after them.", "structure": {"cell": {"a": 6.506, "b": 6.466, "c": 8.646, "beta": 108.77}, "sites": [["Tl", "2e", 0.2364, 0.25, 0.4387], ["Ce", "2e", 0.2658, 0.25, 0.9438], ["Al", "2e", 0.7212, 0.25, 0.8195], ["S", "2e", 0.9245, 0.25, 0.6581], ["S", "2e", 0.9396, 0.25, 0.0797], ["S", "4f", 0.4851, 0.5096, 0.7889]], "relaxed_in": "r²SCAN+rVV10", "starting_structure": "a calculated one from the Alexandria database"}, "values": {"sites": {"Tl": {"Vzz_1e21_V_per_m2": 5.8, "asymmetry": 0.78}, "Ce": {"Vzz_1e21_V_per_m2": null}, "Al": {"Vzz_1e21_V_per_m2": -1.38, "asymmetry": 0.18, "Vzz_axis": "at 21° to its shortest bond (to S)", "isotope": "27Al", "quadrupole_coupling_size_MHz": 4.88, "highest_NQR_line_MHz": 1.45}, "S1": {"Vzz_1e21_V_per_m2": 4.38, "asymmetry": 0.24, "isotope": "33S", "quadrupole_coupling_size_MHz": 7.34, "highest_NQR_line_MHz": 3.71}, "S2": {"Vzz_1e21_V_per_m2": -3.24, "asymmetry": 0.9, "isotope": "33S", "quadrupole_coupling_size_MHz": 5.44, "highest_NQR_line_MHz": 3.06}, "S3": {"Vzz_1e21_V_per_m2": 1.45, "asymmetry": 0.57, "isotope": "33S", "quadrupole_coupling_size_MHz": 2.43, "highest_NQR_line_MHz": 1.28}}}, "ground_state": {"method": "r²SCAN+rVV10", "program": "dft", "energy_above_hull_meV_per_atom": 82, "magnetic_order": "none"}, "notes_on_the_results": {"notes": ["In 10²¹ V/m², Vzz comes out as +14.8 (asymmetry 0.66) at Ce. That isn't given as a value, since the f shell may be partly filled, and this calculation can't be relied on for which of its orbitals are filled.", "By Löwdin's projections, Al's p orbital along the axis of Vzz holds 0.60 electrons, and the two across it 0.56 each on average. These counts move charge from anions to cations, so they compare only between sites with like neighbours, and to about 0.03 electron. In our tests an imbalance of under 0.2 electron followed the gradient poorly.", "Where the asymmetry is near 1, Vzz's sign and axis say little.", "The remaining notes are on the crystal's structure and ground state.", "Its Ce comes out tetravalent, with no moment, which is doubtful in a compound without N, O, F or Cl: in our tests Ce was trivalent in all 30 such compounds that had a gap and a measured structure, though most of their formulas ask for that. So the real crystal, if it exists, may have moments on Ce, and then a narrower gap or none, whatever the method's usual error."]}, "run_times": {"this_property": ["r²SCAN+rVV10 single point with electric field gradients (14 atoms, 120 k-points): 30 s on 16 vCPUs (Intel Xeon).", "r²SCAN+rVV10 single point (14 atoms, 120 k-points): 32 s on 16 vCPUs (Intel Xeon).", "Together these used 17 vCPU-minutes."]}}